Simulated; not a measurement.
{"formula": "CsSr2Cl5", "space_group": "Immm", "property": "spin–orbit splittings at the band edges", "method": {"name": "r²SCAN with spin–orbit coupling", "program": "dft", "known_error": "In our tests on 11 semiconductors with no atom heavier than tellurium, r²SCAN's split-off energies were typically 5% under the measured ones (in Carrier and Wei, arXiv:cond-mat/0403409), while its gaps are usually too narrow, and its spin splittings have had only one test against measurement (Sakano et al., arXiv:1205.3005)."}, "notes": ["The bands, and so the gap, were made self-consistent with spin–orbit coupling, with no atom moved.", "The crystal has an inversion, which with time reversal keeps every level twofold, so no band's spins are split.", "Coordinates of k are in the reciprocal axes of the conventional cell.", "The remaining notes are on the crystal's structure and ground state.", "The gap of a halide in r²SCAN+rVV10 is typically 25 to 35% too narrow, by our tests."], "values": {"r²SCAN_gap_without_the_coupling_eV": 5.34, "r²SCAN_gap_with_the_coupling_eV": 5.33, "valence_top_at": "Γ", "conduction_bottom_at": "zone-boundary point k = (0, 0, 1)", "valence_spin_splitting_meV": 0, "valence_spin_splitting_coefficient_α_eV_Å": 0, "conduction_spin_splitting_meV": 0, "conduction_spin_splitting_coefficient_α_eV_Å": 0}, "structure": {"cell": {"a": 4.407, "b": 7.285, "c": 15.278}, "sites": [["Cs", "2a", 0, 0, 0], ["Sr", "4j", 0.5, 0, 0.3152], ["Cl", "2d", 0.5, 0, 0.5], ["Cl", "8l", 0, 0.2617, 0.3431]], "relaxed_in": "r²SCAN+rVV10", "starting_structure": "a calculated one from the Alexandria database"}, "ground_state": {"method": "r²SCAN+rVV10", "program": "dft", "energy_above_hull_meV_per_atom": 28, "magnetic_order": "none"}, "notes_on_the_results": {"notes": ["Without the coupling, neither edge is a threefold level that lies clear of the other bands, so no split-off energy is given.", "The remaining notes are on the crystal's structure and ground state.", "The crystal lies 28 meV per atom above another structure of this formula, one built by analogy with a form of TlSr₂Cl₅, in space group P2_1/c."]}, "run_times": {"this_property": ["r²SCAN single point, 2 runs (8 atoms): 7 s (48 k-points) and 11 s (160 k-points) on 4 vCPUs (AMD EPYC).", "r²SCAN single point with band energies, 2 runs (8 atoms, 48 k-points): 7 s (bands at 9 k-points) and 12 s (bands at 62 k-points) on 4 vCPUs (AMD EPYC).", "r²SCAN+SOC single point with band energies (8 atoms, 48 k-points, with a search for the band edges over many further k-points): 12 s on 16 vCPUs (AMD EPYC).", "Together these used 5.7 vCPU-minutes."]}}